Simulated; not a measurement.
{"material": "amorphous SiO₂/largely crystalline HfO₂ with an oxide layer of 50% Y and 50% Zr", "family": "dipole layers between amorphous silica and largely crystalline hafnia", "design": {"dopant": "Y", "codopant": "Zr", "share": 50}, "added_cations_1e14_per_cm2": {"Y": 3.63, "Zr": 3.63}, "method": "Learned potentials made this structure. NEP89 quenched the two films, and PET-MAD relaxed them, and then, with every mass set to 25 u, melted the middle of the stack at 5000 K, held it at 3200 K for 4.5 ps, cooled it to 1400 K in 9 ps and then to 100 K, and relaxed it. r²SCAN at 500 eV (PAW, Γ point, dipole correction) then relaxed it for up to 12 steps, towards 0.12 eV/Å. Atoms tagged 0 stayed where the potentials put them, and those tagged 2 moved as one body. The undoped stacks' and crystalline oxides' values were calculated beforehand in the DFT code, with the same PAW files. A threshold shift is the vacuum step of a blank, which is the same stack with a layer of HfO₂, less this stack's.", "check_against_measurements": "This method missed its check: for six elements, differences between mean shifts were 0.32 V off, where 0.25 was allowed and predicting no change gives 0.44. That supports a large change's direction, and not its size. The other quantities are unchecked. Measured with Y alone, in other stacks: −0.14 V for 0.1 nm of its oxide, and −0.22 V for 0.7 nm (Zheng et al., IEEE Transactions on Electron Devices, 2022). No measured shift was compared for Zr.", "limits": "There is no silicon channel, gate metal or fixed charge, and the layer was put at the interface by hand. The potentials have no explicit long-range electrostatics. PET-MAD's energies favour large dipoles more than r²SCAN's do, so it probably exaggerates differences between layers. The slab's free faces can set its gap. The melt's height is fixed by an assumed volume for each oxide, which the added thickness mostly repeats.", "note": "This is one small glass. Its step scatters from glass to glass by 0.6 to 1.2 V, depending on the layer, so only the mean of many is a prediction. A state's shares are as the DFT code divides it among the atoms, and another division would give other shares.", "zero_of_the_shifts": "The blank only adds HfO₂ to HfO₂, which should shift nothing, yet its vacuum step lies 0.26 ± 0.05 V from that of the stack with no layer, for an unknown cause. So the zero of these shifts is unsure by about that much, and those from the blank were mostly more negative than the measured ones.", "threshold_shift_of_all_cells_V": {"mean": -0.286, "standard_error": 0.068, "cells": 128, "mean_from_the_stack_with_no_layer": -0.021}, "r2SCAN": {"vacuum_step_hafnia_less_silica_eV": -0.203, "slab_gap_eV": 3.894, "highest_filled_state_shares": {"O": 0.95, "Si": 0.0, "Hf": 0.04, "Zr": 0.0, "Y": 0.0}, "lowest_empty_state_shares": {"O": 0.31, "Si": 0.03, "Hf": 0.01, "Zr": 0.65, "Y": 0.01}, "threshold_shift_V": -1.692, "largest_force_left_eV_per_angstrom": 0.077, "dopants": {"Y": {"effective_coordination_number": 5.81, "oxygen_bond_angstrom": 2.275, "share_of_its_oxygens_on_Si": 0.59, "share_of_its_oxygens_on_Hf": 0.45}, "Zr": {"effective_coordination_number": 5.59, "oxygen_bond_angstrom": 2.102, "share_of_its_oxygens_on_Si": 0.48, "share_of_its_oxygens_on_Hf": 0.48}}, "Si_O_Si_bridges": 40, "oxygens_on_one_Si": 17, "O_O_bonds": 0}, "structure_from_the_learned_potentials": {"cell_angstrom": [10.5, 10.5, 29.0], "elements": "O O O O Si Si O Si Si Si Si O O Si O O O O Si O O O Si O O O Si Si O Si Si Si Si O O O O Si O O O Si O Si O O O O Si O O O O O O Si Si O Si O O O O O Si O O O O Si O O Hf O O O O O O O O O O O O O O Hf O Hf O Hf O O Hf O O O O O Hf Hf O Hf O O O O O Hf O Hf Hf Hf O Hf O Hf O Hf O O O O O O Hf Hf Hf O Hf O O O Hf Hf Hf O O O O Hf Hf O O O O Zr O Zr O O O Y O O Y O Y O O O Zr Y Zr O", "tags": "1110011010111111010010010010010001010111011110111000001101001110101001011121111211222112221122121211212122222221122212121212111222121121211211121111111111111111111111", "positions_angstrom": [[1.46, 4.844, 11.187], [8.313, 2.926, 13.102], [9.054, 3.838, 15.505], [1.158, 9.436, 7.283], [10.282, 9.322, 8.089], [6.196, 7.812, 12.192], [7.101, 9.09, 11.755], [3.871, 9.848, 6.597], [3.448, 2.693, 15.394], [7.702, 5.45, 6.548], [3.333, 0.483, 9.287], [3.681, 6.731, 10.439], [0.511, 6.828, 9.938], [10.2, 8.243, 13.788], [8.899, 8.232, 14.794], [2.802, 2.598, 11.683], [6.388, 6.367, 6.349], [1.52, 0.263, 12.378], [8.786, 3.986, 8.941], [4.925, 8.612, 6.427], [10.281, 4.455, 9.215], [4.45, 1.598, 8.918], [5.206, 7.167, 7.11], [8.716, 0.174, 13.239], [5.641, 7.363, 8.675], [8.546, 9.056, 5.509], [3.315, 7.412, 11.881], [4.771, 2.083, 7.405], [7.656, 3.997, 5.814], [1.03, 5.327, 9.708], [1.164, 9.407, 5.671], [3.706, 4.853, 8.005], [9.131, 0.048, 5.912], [4.897, 4.907, 9.149], [3.899, 6.18, 7.069], [8.088, 3.529, 10.372], [9.299, 10.493, 7.541], [7.413, 2.894, 11.713], [3.716, 4.269, 14.918], [4.63, 8.332, 12.229], [9.624, 7.906, 7.628], [0.491, 8.174, 10.857], [1.202, 3.787, 13.597], [7.9, 3.059, 14.771], [3.547, 0.274, 10.885], [0.422, 7.996, 5.263], [0.466, 2.284, 11.544], [6.18, 6.538, 11.089], [5.144, 6.367, 9.846], [3.931, 3.467, 7.173], [6.352, 2.299, 7.273], [4.395, 0.877, 6.362], [0.125, 0.099, 5.205], [2.744, 9.601, 5.412], [6.504, 3.911, 14.86], [1.906, 1.223, 11.152], [9.46, 7.758, 5.993], [1.82, 1.114, 9.502], [7.792, 2.586, 6.619], [8.871, 6.288, 5.772], [5.936, 3.481, 12.078], [7.067, 1.264, 11.462], [9.977, 8.292, 12.131], [8.246, 1.367, 5.63], [7.284, 10.497, 12.54], [8.867, 2.793, 7.83], [2.012, 2.47, 15.961], [2.251, 5.004, 8.704], [7.91, 5.144, 8.154], [1.45, 3.524, 12.063], [3.472, 9.816, 8.185], [0.07, 9.294, 9.715], [4.091, 4.34, 19.607], [4.699, 2.461, 16.46], [1.549, 9.539, 23.792], [0.754, 7.911, 17.97], [3.341, 7.917, 18.241], [1.987, 4.235, 18.907], [7.041, 9.542, 16.141], [6.792, 6.041, 23.795], [3.142, 9.582, 20.207], [8.522, 7.961, 17.921], [1.864, 7.789, 21.975], [9.607, 9.544, 23.742], [9.603, 6.048, 23.749], [6.057, 0.203, 13.563], [3.564, 2.442, 20.147], [5.644, 0.792, 23.363], [4.394, 4.299, 21.782], [8.236, 6.045, 22.273], [5.899, 7.822, 17.843], [4.813, 7.518, 19.729], [4.394, 0.792, 21.777], [7.12, 4.294, 21.979], [5.55, 0.589, 15.773], [7.118, 0.793, 21.979], [5.771, 5.778, 19.879], [4.35, 6.051, 23.74], [8.302, 9.54, 20.086], [3.981, 5.324, 17.718], [5.648, 4.293, 23.367], [4.389, 0.659, 19.469], [7.118, 7.793, 21.981], [7.501, 4.548, 19.268], [1.867, 0.792, 21.975], [9.646, 0.793, 21.789], [9.606, 2.543, 23.744], [6.793, 9.543, 23.795], [1.864, 4.295, 21.969], [2.982, 9.541, 22.259], [4.351, 9.544, 23.732], [9.483, 0.86, 19.642], [1.937, 9.455, 18.648], [0.401, 0.791, 23.37], [9.645, 4.295, 21.79], [5.644, 7.792, 23.367], [0.511, 6.14, 19.677], [0.402, 4.292, 23.37], [5.804, 0.552, 17.889], [0.399, 7.79, 23.373], [0.293, 9.713, 19.733], [1.548, 6.038, 23.793], [8.862, 0.291, 17.728], [1.549, 2.545, 23.786], [7.208, 5.193, 17.378], [5.64, 9.429, 19.841], [5.474, 4.392, 16.745], [2.984, 6.043, 22.262], [8.234, 9.543, 22.271], [4.351, 2.544, 23.731], [0.225, 4.125, 19.885], [6.792, 2.543, 23.791], [9.417, 4.256, 18.462], [0.363, 2.145, 19.129], [8.236, 2.543, 22.269], [9.746, 7.763, 19.516], [2.983, 2.544, 22.257], [8.288, 2.566, 20.152], [8.405, 6.136, 20.176], [9.646, 7.79, 21.789], [5.742, 3.521, 18.674], [4.357, 7.76, 16.431], [7.076, 9.477, 18.372], [4.393, 7.791, 21.779], [3.275, 6.274, 13.053], [5.484, 6.263, 15.634], [10.126, 1.401, 15.336], [1.816, 5.576, 14.703], [4.352, 9.532, 15.676], [8.889, 10.295, 15.714], [3.017, 0.459, 18.055], [6.632, 7.04, 13.509], [1.97, 8.239, 11.557], [4.745, 1.525, 12.307], [7.495, 1.554, 15.377], [0.538, 6.896, 14.014], [0.141, 3.088, 16.825], [0.258, 9.684, 14.372], [7.585, 7.023, 16.15], [0.988, 5.122, 16.478], [2.647, 6.931, 15.937], [3.213, 6.174, 20.158], [0.023, 1.071, 13.445], [5.325, 5.247, 13.548], [1.932, 6.156, 18.017], [4.009, 1.614, 14.3]]}, "structure_after_r2SCAN": {"cell_angstrom": [10.5, 10.5, 29.0], "elements": "O O O O Si Si O Si Si Si Si O O Si O O O O Si O O O Si O O O Si Si O Si Si Si Si O O O O Si O O O Si O Si O O O O Si O O O O O O Si Si O Si O O O O O Si O O O O Si O O Hf O O O O O O O O O O O O O O Hf O Hf O Hf O O Hf O O O O O Hf Hf O Hf O O O O O Hf O Hf Hf Hf O Hf O Hf O Hf O O O O O O Hf Hf Hf O Hf O O O Hf Hf Hf O O O O Hf Hf O O O O Zr O Zr O O O Y O O Y O Y O O O Zr Y Zr O", "tags": "1110011010111111010010010010010001010111011110111000001101001110101001011121111211222112221122121211212122222221122212121212111222121121211211121111111111111111111111", "positions_angstrom": [[1.428, 4.823, 11.168], [8.326, 2.899, 13.021], [9.074, 3.776, 15.404], [1.158, 9.436, 7.283], [10.282, 9.322, 8.089], [6.239, 7.816, 12.144], [7.167, 9.057, 11.649], [3.871, 9.848, 6.597], [3.466, 2.645, 15.244], [7.702, 5.45, 6.548], [3.331, 0.479, 9.274], [3.682, 6.766, 10.38], [0.56, 6.85, 9.906], [10.239, 8.218, 13.722], [8.923, 8.201, 14.687], [2.8, 2.582, 11.622], [6.388, 6.367, 6.349], [1.564, 0.242, 12.362], [8.786, 3.986, 8.941], [4.925, 8.612, 6.427], [10.274, 4.486, 9.179], [4.45, 1.598, 8.918], [5.206, 7.167, 7.11], [8.783, 0.168, 13.142], [5.641, 7.363, 8.675], [8.546, 9.056, 5.509], [3.348, 7.446, 11.83], [4.771, 2.083, 7.405], [7.656, 3.997, 5.814], [1.028, 5.334, 9.694], [1.164, 9.407, 5.671], [3.706, 4.853, 8.005], [9.131, 0.048, 5.912], [4.897, 4.901, 9.144], [3.899, 6.18, 7.069], [8.108, 3.54, 10.351], [9.299, 10.493, 7.541], [7.428, 2.857, 11.653], [3.72, 4.21, 14.737], [4.68, 8.351, 12.158], [9.624, 7.906, 7.628], [0.528, 8.191, 10.828], [1.16, 3.715, 13.534], [7.905, 3.023, 14.676], [3.548, 0.236, 10.853], [0.422, 7.996, 5.263], [0.465, 2.229, 11.479], [6.172, 6.495, 11.083], [5.142, 6.361, 9.834], [3.931, 3.467, 7.173], [6.352, 2.299, 7.273], [4.395, 0.877, 6.362], [0.125, 0.099, 5.205], [2.744, 9.601, 5.412], [6.521, 3.893, 14.737], [1.902, 1.198, 11.122], [9.46, 7.758, 5.993], [1.82, 1.096, 9.471], [7.792, 2.586, 6.619], [8.871, 6.288, 5.772], [5.945, 3.433, 11.986], [7.131, 1.235, 11.345], [9.998, 8.299, 12.075], [8.246, 1.367, 5.63], [7.36, 10.474, 12.428], [8.867, 2.793, 7.83], [2.018, 2.39, 15.759], [2.251, 5.004, 8.704], [7.91, 5.144, 8.154], [1.429, 3.478, 12.003], [3.472, 9.816, 8.185], [0.082, 9.311, 9.699], [4.091, 4.297, 19.434], [4.696, 2.438, 16.328], [1.549, 9.509, 23.608], [0.758, 7.87, 17.8], [3.346, 7.891, 18.074], [1.996, 4.196, 18.75], [7.027, 9.501, 15.981], [6.792, 6.01, 23.611], [3.119, 9.566, 20.018], [8.534, 7.956, 17.734], [1.864, 7.758, 21.792], [9.607, 9.513, 23.559], [9.603, 6.018, 23.566], [6.114, 0.165, 13.429], [3.56, 2.403, 19.963], [5.644, 0.761, 23.18], [4.394, 4.268, 21.598], [8.236, 6.014, 22.089], [5.903, 7.781, 17.662], [4.816, 7.475, 19.558], [4.394, 0.761, 21.593], [7.12, 4.263, 21.796], [5.557, 0.546, 15.642], [7.119, 0.762, 21.795], [5.774, 5.748, 19.7], [4.35, 6.021, 23.556], [8.302, 9.499, 19.919], [3.98, 5.282, 17.553], [5.648, 4.262, 23.183], [4.381, 0.628, 19.294], [7.118, 7.762, 21.798], [7.519, 4.515, 19.097], [1.867, 0.761, 21.791], [9.646, 0.762, 21.605], [9.606, 2.512, 23.56], [6.793, 9.512, 23.611], [1.864, 4.264, 21.786], [2.982, 9.51, 22.075], [4.351, 9.513, 23.548], [9.483, 0.831, 19.478], [1.938, 9.435, 18.454], [0.401, 0.76, 23.186], [9.645, 4.264, 21.606], [5.644, 7.762, 23.184], [0.518, 6.113, 19.518], [0.402, 4.261, 23.187], [5.814, 0.521, 17.733], [0.399, 7.759, 23.19], [0.292, 9.688, 19.534], [1.548, 6.007, 23.61], [8.813, 0.248, 17.599], [1.549, 2.514, 23.602], [7.213, 5.175, 17.218], [5.63, 9.388, 19.675], [5.482, 4.366, 16.607], [2.984, 6.012, 22.078], [8.234, 9.512, 22.087], [4.351, 2.513, 23.547], [0.248, 4.109, 19.738], [6.793, 2.512, 23.607], [9.438, 4.24, 18.315], [0.351, 2.113, 18.942], [8.236, 2.512, 22.086], [9.746, 7.737, 19.336], [2.983, 2.514, 22.073], [8.28, 2.526, 19.97], [8.407, 6.119, 19.988], [9.646, 7.759, 21.605], [5.754, 3.487, 18.518], [4.349, 7.738, 16.271], [7.066, 9.437, 18.224], [4.393, 7.76, 21.595], [3.313, 6.28, 12.964], [5.451, 6.218, 15.478], [10.138, 1.327, 15.329], [1.842, 5.536, 14.59], [4.359, 9.495, 15.495], [8.888, 10.233, 15.621], [3.035, 0.424, 17.86], [6.683, 7.048, 13.458], [2.006, 8.28, 11.515], [4.778, 1.481, 12.212], [7.494, 1.524, 15.263], [0.565, 6.86, 13.89], [0.179, 3.056, 16.718], [0.302, 9.646, 14.33], [7.55, 7.006, 15.988], [1.025, 5.073, 16.343], [2.645, 6.905, 15.792], [3.208, 6.145, 19.968], [0.095, 1.055, 13.453], [5.351, 5.232, 13.422], [1.948, 6.138, 17.88], [4.053, 1.552, 14.179]]}, "run_times": ["melt and quench of 2 cells with the learned potential PET-MAD, 64 runs (166 atoms): 2,063 to 6,118 s each on 4 vCPUs (AMD EPYC, Intel Xeon).", "r²SCAN relaxation, 128 runs (166 atoms): 125 to 1,102 s each on 16 vCPUs (AMD EPYC, Intel Xeon).", "HSE06 single point, 4 runs (166 atoms): 423 to 1,475 s each on 16 vCPUs (AMD EPYC, Intel Xeon)."]}